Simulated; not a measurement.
{"formula": "ZrF4·3H2O", "space_group": "P-1", "property": "orbital make-up of the electronic states", "method": {"name": "r²SCAN+rVV10, with Löwdin's projections of the states", "program": "our DFT code", "known_error": "In our tests on 61 crystals, our DFT code and VASP agreed within 0.05 eV on a centre and 1 point on a share nine times in ten, but another choice of orbitals often changes a share by 10 to 60% of itself, and typically moves a centre by 0.1 eV, or by 0.3 for an early metal's d and 0.7 for a metal's p."}, "notes": ["Our DFT code projects the states on free atoms' orbitals, made orthogonal by Löwdin's method, and our own script averages over energy, so counts and shares are approximate.", "A shell's centre is the mean energy of the middle 80% of its filled states, over all its element's atoms, and its marks are the means around their 10% and 90% points. Its count includes its share of the bonds, so a formally empty shell has one too.", "What a shell has below the lowest energy that is counted, as in the 2s bands of N, O and F, is left out, so its count can be short.", "Energies are from the valence-band top, and states are counted down to −12 eV. A shell may have gaps between its marks, so its centre is a mean and needn't be a level. Weight in a distant band can pull a mark far out, and the centre too.", "The shares of the highest filled and the lowest empty state are means over any states that are degenerate with them. Those within 0.3 eV can differ, since a flatter band nearby can outweigh that state.", "The rest of the states lies in shells that aren't named, such as most elements' outer s, or in no orbital, as between the atoms. Most metals' empty p shells aren't projected on, so their neighbours' counts and shares take in part of that weight.", "The remaining notes are on the crystal's structure and ground state.", "In a crystal of molecules, the gap in r²SCAN+rVV10 was typically 35 to 45% narrower than by G₀W₀ in our tests."], "structure": {"cell": {"a": 5.794, "b": 6.538, "c": 7.552, "alpha": 75.69, "beta": 75.8, "gamma": 65.88}, "sites": [["Zr", "2i", 0.1127, 0.1511, 0.2817], ["O", "2i", 0.2247, 0.7008, 0.8815], ["O", "2i", 0.316, 0.3475, 0.3372], ["O", "2i", 0.4735, 0.076, 0.7368], ["H", "2i", 0.2003, 0.7836, 0.9827], ["H", "2i", 0.2414, 0.5442, 0.9416], ["H", "2i", 0.2593, 0.4425, 0.4338], ["H", "2i", 0.3491, 0.0674, 0.6752], ["H", "2i", 0.3848, 0.1631, 0.8382], ["H", "2i", 0.4889, 0.3351, 0.2725], ["F", "2i", 0.16, 0.5863, 0.605], ["F", "2i", 0.1618, 0.8996, 0.1504], ["F", "2i", 0.1695, 1.0039, 0.5607], ["F", "2i", 0.2488, 0.2922, 0.0234]], "relaxed_in": "r²SCAN+rVV10", "starting_structure": "a measured one from the Crystallography Open Database"}, "values": {"filled_shells": {"Zr 4d": {"electrons_per_atom": 1.5, "centre_eV": -3.31, "lower_mark_eV": -4.9, "upper_mark_eV": -1.8}, "O 2p": {"electrons_per_atom": 5.0, "centre_eV": -3.01, "lower_mark_eV": -6.6, "upper_mark_eV": -0.3}, "H 1s": {"electrons_per_atom": 0.3, "centre_eV": -6.08, "lower_mark_eV": -6.8, "upper_mark_eV": -3.5}, "F 2p": {"electrons_per_atom": 5.6, "centre_eV": -2.12, "lower_mark_eV": -3.9, "upper_mark_eV": -1.0}}, "shares_within_0.3_eV_of_the_valence_band_top_percent": {"O 2p": 85, "F 2p": 13, "Zr 4d": 1, "the rest": 1}, "shares_within_0.3_eV_of_the_conduction_band_bottom_percent": {"Zr 4d": 83, "F 2p": 10, "O 2p": 3, "H 1s": 1, "the rest": 3}, "shares_of_the_highest_filled_state_percent": {"O 2p": 87, "F 2p": 12, "the rest": 1}, "shares_of_the_lowest_empty_state_percent": {"Zr 4d": 84, "F 2p": 8, "O 2p": 2, "H 1s": 2, "the rest": 4}}, "ground_state": {"method": "r²SCAN+rVV10", "program": "our DFT code", "energy_above_hull_meV_per_atom": 0, "magnetic_order": "none"}, "run_times": {"this_property": ["Our DFT code, r²SCAN+rVV10 single point with density of states (28 atoms, 100 k-points, 880-point k-mesh for the density of states): 54 s on 16 vCPUs (AMD EPYC)."]}}